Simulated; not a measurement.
{"formula": "GeNb2O6", "space_group": "Cc", "property": "point defect", "of": {"defect": "W on Nb's site", "site": ["Nb", "4a", 0.3255, 0.2567, 0.0232]}, "method": {"name": "r²SCAN supercell at one k-point, searched from several starting structures in PBEsol, relaxed in VASP, given its energies by single points in our DFT code, corrected for its size, and set against HSE06's band edges", "program": "VASP 6.6.1 for the supercells' structures, with our DFT code for their energies, our DFT code for the band edges and the permittivity, and pydefect 0.10.1 for the correction", "known_error": "Twenty donors' levels were 0.15 eV from measured ones on average, but the seven deeper than 0.1 eV were 0.4 off and the worst 1.4; formation energies were 0.5 eV off for Schottky and Frenkel pairs, nearly all in halides, and a like calculation of neutral oxygen vacancies was 0.8 eV off. All those tests but the oxygen vacancies' had VASP's energies for the supercells, and not our DFT code's. The cells weren't relaxed again in our DFT code, which would usually change the energies only slightly. A capture's relaxation and emission peak are more sensitive to that."}, "notes": ["Charges from +1 to −1 were calculated, in a supercell of 72 atoms whose images lie 10.4 Å apart. There, at one mean-value k-point, away from Γ, VASP relaxed twelve defect structures with PBEsol, and then, with r²SCAN, the best at each charge that the defect held. A relaxation stops, often at its first step in the second functional, once it is predicted to gain under 4 meV more in the first or 8 meV in the second, and that gain is counted. One that runs out of steps may have up to 50 meV left. The size correction (after Kumagai and Oba) uses a static permittivity of 20 to 47 by axis. Of two sites it is on the one that is lowest at a charge of +1, by 0.02 eV in PBEsol. Its other charges were started only there, and on another site its levels may differ.", "Only the nearest neighbours are listed, so longer bonds may be left out. In such a compound of Nb, HSE06's gap may be too wide as well as too narrow, and the levels' depths err with it. The edges' error also passes into the formation energies of charged states, and of those with a shallow or localised carrier.", "Spin–orbit coupling is left out, though it is strong in the 5d shell of W, so any level or spin that involves that shell is less sure.", "The remaining notes are on the crystal's structure and ground state.", "The gap in r²SCAN is typically 20 to 30% too narrow, by our tests."], "caution": "Some of these results are doubtful; see the notes after them.", "values": {"host_band_gap_eV": 2.69, "stable_charges": [1, 0], "further_charges_may_be_stable": true, "transition_levels": [{"charges": "+1/0", "above_valence_band_eV": 2.09, "below_conduction_band_eV": 0.6}], "formation_energy_with_fermi_level_at_valence_band_top_eV": {"+1": -1.4, "0": 0.69}, "formation_energy_with_fermi_level_in_mid_gap_eV": -0.06, "growth_for_these_energies": {"favours_the_defect": "most", "chemical_potentials_from_elements_at_0_K_eV": {"W": -1.27, "Nb": -3.29}, "in_equilibrium_with": ["the phases into which the crystal would decompose, in its place", "elemental Ge", "solid GeO₂ from the Materials Project", "solid Nb₂O₅ from the Materials Project", "solid Nb₁₂WO₃₃ from the Materials Project"]}, "unpaired_electrons": {"+1": 0, "0": 1}, "capture_of_a_carrier": {"charge_before": 0, "captures": "hole", "zero_phonon_line_eV": 2.09, "relaxation_energy_eV": 0.47, "mean_phonon_energy_meV": 66, "huang_rhys_factor": null, "classical_barrier_to_nonradiative_capture_eV": null, "emission_peak_if_radiative_eV": 1.63, "emission_width_at_300_K_eV": 0.45}}, "structure": {"cell": {"a": 16.862, "b": 4.876, "c": 5.574, "beta": 89.99}, "sites": [["Ge", "4a", 0, 0.1895, 0], ["Nb", "4a", 0.1627, 0.2457, 0.3805], ["Nb", "4a", 0.3255, 0.2567, 0.0232], ["O", "4a", 0.0599, 0.077, 0.2946], ["O", "4a", 0.1321, 0.4588, 0.6309], ["O", "4a", 0.2083, 0.0612, 0.0457], ["O", "4a", 0.2713, 0.4371, 0.3423], ["O", "4a", 0.3483, 0.0415, 0.7598], ["O", "4a", 0.4213, 0.4253, 0.0756]], "relaxed_in": "r²SCAN", "starting_structure": "a guess, made by putting other elements into another crystal's structure, and relaxing or resizing it with learned potentials"}, "ground_state": {"method": "r²SCAN", "program": "our DFT code", "energy_above_hull_meV_per_atom": 17, "magnetic_order": "none"}, "notes_on_the_results": {"notes": ["Aligned by the mean electrostatic potential, HSE06's valence-band top lies 0.31 eV below r²SCAN's, and its conduction-band bottom 0.35 eV above r²SCAN's, whose gap is 2.03 eV with the supercell's settings. Unless it is said below, a deep level stays put while those edges move, so its depth changes by that edge's shift.", "The formation energies and levels are from single points in our DFT code with r²SCAN, at the same k-point, on the structures that VASP relaxed: the perfect cell's and the defect's at charges of +1, 0 and −1, and also as the trapped electron distorts it. The elements' energies are our DFT code's too, as the chemical potentials are. The structures, the spins, the orbitals that decide which states count and the relaxation that follows a capture are VASP's. So are r²SCAN's own gap and band edges above, and the energy by which the perfect crystal traps a carrier, which therefore compares only roughly with the energies here.", "At a charge of +1, it has 6 O at 1.78 to 2.09 Å, where Nb had 6 O at 1.84 to 2.20 Å. At a charge of 0, with one unpaired electron and 63% of the atoms' spin on one W and two Nb, it has 6 O at 1.80 to 2.10 Å, where Nb had 6 O at 1.84 to 2.20 Å.", "These energies put the crystal 17 meV per atom above its competing phases of other formulas, which is within the functional's error, so it is taken as level with them, which narrows the chemical potentials' range or fixes them.", "At a charge of 0 the defect can capture a hole from the valence-band top, which frees 2.09 eV. The atoms then move, by 1.6 amu^½ Å in mass-weighted distance, and give 0.47 eV to phonons, so the emission peaks at 1.63 eV. Of that relaxation, 0.26 eV is the correction for the cell's size, mostly for the ions' polarisation beyond it. The motion and its forces are only those within the cell. By the forces that set off that motion, the phonons' mean energy is 66 meV. That makes the band 0.41 eV wide at half its height in the cold, and 0.45 eV at 300 K. The classical barrier to capture and the Huang–Rhys factor are too sensitive to the small forces that were left on the initial structure to be given. Any error in HSE06's gap passes into these energies. Stiff modes rule the phonons' mean energy, so a Huang–Rhys factor made from it would be a lower bound. This isn't the light of a transition within W's own d or f shells, which wasn't calculated. The hole is taken from its band's edge, though by this method it first traps itself in this crystal, by 0.56 eV, which would lower the zero-phonon line by as much. In our tests in GaN, this method's emission peaks were 0.15 to 0.9 eV too low.", "Where W has a partly filled d or f shell, its levels are less sure, since r²SCAN misplaces such a shell. At a charge of −1 the extra electrons spread widely from each of the search's usual starting structures that settled in PBEsol, whose conduction band lies too low. So four distorted starting structures were relaxed again at a k-point where that band lies 0.09 eV higher. None gave a settled structure with those electrons localised in the gap. A DX centre isn't ruled out.", "These further numbers aren't settled. A state at a charge of −1 isn't counted, since a carrier is too loosely held for this method to be trusted on its energy. If it is counted, then by r²SCAN's own states, at +1, 0 and −1, (0/−1) lies 0.07 eV below the conduction-band bottom. A carrier in a wide orbital is counted from its band edge there, and moves with it from r²SCAN to HSE06. The energy of so spread an electron depends on the cell. At its one k-point, the perfect crystal's lowest empty level lies 0.00 eV above the conduction-band bottom.", "O₂ is taken as no richer than at 1000 K and 1 bar, and all else is at 0 K. With the Fermi level less than 1.40 eV above the valence-band top its energy is below zero, so it would form until it had pushed the Fermi level back."]}, "run_times": {"this_property": ["Our DFT code, r²SCAN single point (18 atoms, 36 k-points): 14 s on 4 vCPUs (Intel Xeon).", "Our DFT code, HSE06 single point with band energies (18 atoms, 36 k-points, bands at 2 k-points): 46 s on 16 vCPUs (AMD EPYC).", "Our DFT code, r²SCAN single point with band energies (18 atoms, 100 k-points, bands at 4 k-points): 39 s on 4 vCPUs (Intel Xeon).", "Our DFT code, r²SCAN DFPT Γ-point phonons, permittivity and Born charges with their ground state (18 atoms, 72 k-points, further k-points of its own for the field's response): 89 s on 16 vCPUs (AMD EPYC).", "pydefect, finite-size charge corrections, 22 runs: 1 to 4 s each on 4 vCPUs, summing to 50 s.", "Our DFT code, r²SCAN single point, 5 runs (72 atoms, 1 k-point): from 22 s (charged cell) to 67 s (spin-polarised, charged cell) on 4 vCPUs (Intel Xeon), summing to 3.6 min.", "Our DFT code, r²SCAN single point with band energies (18 atoms, 100 k-points, bands at 14 k-points): 27 s on 4 vCPUs (Intel Xeon).", "Its runs, timed or not, include those on the perfect crystal, and any on an element, but not those behind its hull of competing phases."]}}